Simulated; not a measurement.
{"formula": "FeP3O9", "space_group": "P-1", "property": "band gap", "method": {"name": "HSE06, without phonons or spin–orbit coupling", "program": "dft", "known_error": "In our tests on 44 magnetic insulators of 3d metals, HSE06 missed the measured gap, mostly an edge of absorption, by 0.7 eV on average, and was usually too wide."}, "notes": ["Whether the gap is direct is judged in the zone of the magnetic cell, which is twice as large as the crystal's primitive cell and folds its bands.", "Excitations within a partly filled d shell can absorb light far below this gap.", "The remaining notes are on the crystal's structure and ground state.", "r²SCAN+U can choose the wrong magnetic order, or give one to a crystal that really has none."], "caution": "The crystal's structure or ground state is in some doubt; see the notes after the results.", "values": {"band_gap_eV": 3.43, "gap_type": "indirect", "least_direct_gap_eV": 3.47, "sizes_of_the_largest_moments_within_atomic_spheres_μB": {"Fe": 4.04, "O": 0.1}}, "structure": {"cell": {"a": 6.937, "b": 7.293, "c": 6.508, "alpha": 86.78, "beta": 90.64, "gamma": 74.24}, "sites": [["Fe", "2i", 0.0992, 0.1376, 0.1472], ["P", "2i", 0.0175, 0.2277, 0.6478], ["P", "2i", 0.2416, 0.4526, 0.8706], ["P", "2i", 0.4029, 0.7596, 0.3349], ["O", "2i", 0.0628, 0.0806, 0.8306], ["O", "2i", 0.088, 0.1533, 0.4463], ["O", "2i", 0.1114, 0.3965, 0.6907], ["O", "2i", 0.2131, 0.6693, 0.3643], ["O", "2i", 0.1638, 0.6622, 0.8904], ["O", "2i", 0.2373, 0.325, 0.058], ["O", "2i", 0.3344, 0.9258, 0.1767], ["O", "2i", 0.4965, 0.7767, 0.5308], ["O", "2i", 0.4593, 0.4132, 0.7898]], "relaxed_in": "r²SCAN+U (U = 2.5 eV on Fe)", "starting_structure": "a calculated one from the Materials Project"}, "ground_state": {"method": "r²SCAN+U", "program": "dft", "energy_above_hull_meV_per_atom": 59, "band_gap_eV": 2.28, "magnetic_order": "antiferromagnetic"}, "notes_on_the_results": {"notes": ["The remaining notes are on the crystal's structure and ground state.", "The crystal's relaxation moved far from the starting structure.", "The crystal lies 59 meV per atom above another structure of this formula, a measured one (COD 1520966) in space group Cc."]}, "run_times": {"this_property": ["HSE06 single point with band energies (52 atoms, 12 k-points, bands at 6 k-points, spin-polarised): 2.0 min on 32 vCPUs (Intel Xeon)."]}}